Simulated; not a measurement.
{"formula": "LaIr2SnGe", "space_group": "P4/nmm", "property": "Mössbauer parameters", "of": {"nucleus": "193Ir"}, "method": {"name": "r²SCAN", "program": "dft", "known_error": "These runs use's own PAW data, which differ from the ground state's."}, "notes": ["Spin–orbit coupling is left out, which can move the gradients at and beside Ir and Sn. In our tests it moved some heavy elements' by next to nothing, and Bi's in Bi₂Se₃ by over half."], "caution": "The crystal's structure or ground state is in some doubt; see the notes after the results.", "values": {"sites": {"Ir1": {"isomer_shift_mm_per_s": -0.79, "quadrupole_splitting_mm_per_s": 0.71, "Vzz_1e21_V_per_m2": 4.61, "asymmetry": 0, "Vzz_axis": "along c"}, "Ir2": {"isomer_shift_mm_per_s": 0.54, "quadrupole_splitting_mm_per_s": -0.51, "Vzz_1e21_V_per_m2": -3.3, "asymmetry": 0, "Vzz_axis": "along c (towards a neighbouring Sn)"}}, "mean_isomer_shift_mm_per_s": -0.13}, "structure": {"origin_choice": 2, "cell": {"a": 4.429, "c": 10.426}, "sites": [["La", "2c", 0.25, 0.25, 0.266], ["Ir", "2a", 0.75, 0.25, 0], ["Ir", "2c", 0.25, 0.25, 0.6111], ["Sn", "2c", 0.25, 0.25, 0.863], ["Ge", "2b", 0.75, 0.25, 0.5]], "relaxed_in": "r²SCAN", "starting_structure": "a calculated one from the Open Quantum Materials Database"}, "ground_state": {"method": "r²SCAN", "program": "dft", "energy_above_hull_meV_per_atom": 51, "magnetic_order": "none"}, "notes_on_the_results": {"notes": ["The parameters are for atoms at rest. Velocities are for the γ ray of 73 keV. The splitting has the sign of eQVzz, for the ground level's tabulated quadrupole moment Q of +751 mb (Stone, IAEA, INDC(NDS)-0833, 2021). A site's number counts its element's sites in the structure's order.", "By Löwdin's projections in the DFT code, Ir1's d orbitals hold 8.17 electrons, and dxy + dx²−y² − (dxz + dyz)/2 − dz² is −0.16, with z along the axis of Vzz; Ir2's d orbitals hold 8.13 electrons, and dxy + dx²−y² − (dxz + dyz)/2 − dz² is −0.14, with z along the axis of Vzz. These counts move charge from anions to cations, so they compare only between sites with like neighbours, and to about 0.03 electron. A positive imbalance makes Vzz more positive, but uneven p orbitals, which aren't counted, often outweigh it.", "The isomer shift is against Ir metal, from the density at the nucleus by a straight line that is fitted to the measured shifts of 7 sites. So few sites make the known error itself unsure, and five of them are complex ions, which we calculated in salts of our own choice.", "The remaining notes are on the crystal's structure and ground state.", "The crystal lies 51 meV per atom above another structure of this formula, one from our own calculations in space group P4/nmm too but with its atoms arranged differently."]}, "run_times": {"this_property": ["r²SCAN single point with electric field gradients (10 atoms, 1,960 k-points): 2.3 min on 4 vCPUs (Intel Xeon).", "r²SCAN single point with electric field gradients on a coarser k-mesh as a check (10 atoms, 968 k-points): 43 s on 4 vCPUs (Intel Xeon).", "r²SCAN single point (10 atoms, 432 k-points): 31 s on 4 vCPUs (AMD EPYC).", "Together these used 14 vCPU-minutes."]}}